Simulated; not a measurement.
{"formula": "NbRhSb", "space_group": "F-43m", "property": "magnetic moments under pressure", "method": {"name": "r²SCAN, from cells of slightly less and more volume with the shape and atoms relaxed, at 0 K", "program": "dft", "known_error": "In our tests of r²SCAN on three strongly magnetic metals, the net moment's fall with pressure was within 12% of the measured one in two of them, but three times too small in YFe₂, and in 29 crystals whose d ln m/d ln V was 1 or more, another meta-GGA found no magnetic order in half, and typically differed by a factor of two in the rest."}, "notes": ["The values leave out spin–orbit coupling.", "The remaining notes are on the crystal's structure and ground state.", "r²SCAN can give a metal moments that are too large, or that the real one lacks, and can choose the wrong order."], "caution": "The crystal's structure or ground state is in some doubt; see the notes after the results.", "structure": {"cell": {"a": 6.191}, "sites": [["Nb", "4a", 0, 0, 0], ["Rh", "4c", 0.25, 0.25, 0.25], ["Sb", "4b", 0.5, 0.5, 0.5]], "relaxed_in": "r²SCAN", "starting_structure": "a calculated one from the Materials Project"}, "values": {"log_moment_slope_with_log_volume": 0.77, "hydrostatic_bulk_modulus_GPa": 163}, "ground_state": {"method": "r²SCAN", "program": "dft", "energy_above_hull_meV_per_atom": 160, "magnetic_order": "ferromagnetic"}, "notes_on_the_results": {"notes": ["With 2% less and more volume (steps of 0.02 in ln V), and the shape and atoms relaxed, in the same magnetic order, the pressure changes by +3.41 and −3.11 GPa, which is a bulk modulus of 163 GPa.", "The integral of the spin density's size, which is 0.36 μB per atom, changes by −1.61% when squeezed and by +1.49% when stretched, so d ln m/d ln V is 0.77. The net moment changes by −0.007 and +0.005 μB per formula unit.", "The remaining notes are on the crystal's structure and ground state.", "Learned potentials relaxed some other structures of this formula and put them higher, and DFT didn't calculate them, so one may still be lower."]}, "run_times": {"this_property": ["r²SCAN relaxation in a fixed cell, 3 runs (3 atoms, 15×15×15 k-mesh, spin-polarised, 1 step): 6 to 7 s each on 16 vCPUs (AMD EPYC), summing to 19 s."]}}